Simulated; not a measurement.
{"formula": "CeCm5N6", "space_group": "C2/m", "property": "electric field gradients and quadrupole couplings", "method": {"name": "r²SCAN", "program": "dft", "known_error": "In our tests on 74 crystals, none a known magnet or with a U, 83 quadrupole couplings lay typically 10% from the measured ones, but small ones can be far off, and in four salts with nearly degenerate d orbitals Fe's Mössbauer splittings were mostly 1.6 to 3 times too large."}, "notes": ["The gradients are for atoms at rest. Vzz is the tensor's principal value of largest size. A coupling is the size of eQVzz/h, for the isotope's tabulated quadrupole moment Q (Stone, IAEA, INDC(NDS)-0833, 2021). A site's number counts its element's sites in the structure's order.", "Spin–orbit coupling is left out, which can move the gradients at and beside Ce and Cm. In our tests it moved some heavy elements' by next to nothing, and Bi's in Bi₂Se₃ by over half.", "The remaining notes are on the crystal's structure and ground state.", "Nearly all the compounds of Cm from which the hull is built are copies of like elements' compounds, so a missing competing phase is likelier than usual.", "r²SCAN leaves the 4f electron of trivalent Ce at the Fermi level, which can make an insulator a metal. A partly filled 4f shell has several states in r²SCAN, and a calculation can end in one that is up to 0.1 eV per atom above the lowest.", "r²SCAN can choose the wrong magnetic order in a metal."], "caution": "Some of these results are doubtful; see the notes after them.", "structure": {"cell": {"a": 6.161, "b": 10.67, "c": 6.171, "beta": 109.43}, "sites": [["Ce", "2a", 0, 0, 0], ["Cm", "2d", 0, 0.5, 0.5], ["Cm", "4g", 0, 0.3335, 0], ["Cm", "4h", 0, 0.167, 0.5], ["N", "4i", 0.2452, 0, 0.7535], ["N", "8j", 0.2461, 0.1637, 0.2471]], "relaxed_in": "r²SCAN", "starting_structure": "a guess, made by putting other elements into another crystal's structure, with its cell estimated from like compounds, by learned potentials and a fit to DFT's volumes"}, "values": {"sites": {"Ce": {"Vzz_1e21_V_per_m2": null}, "Cm1": {"Vzz_1e21_V_per_m2": null}, "Cm2": {"Vzz_1e21_V_per_m2": null}, "Cm3": {"Vzz_1e21_V_per_m2": null}, "N1": {"Vzz_1e21_V_per_m2": -0.39, "asymmetry": 0.48, "Vzz_axis": "along its bonds to Ce and Cm", "isotope": "14N", "quadrupole_coupling_size_MHz": 0.192, "highest_NQR_line_MHz": 0.167}, "N2": {"Vzz_1e21_V_per_m2": -0.4, "asymmetry": 0.15, "Vzz_axis": "along its bonds to Ce and Cm", "isotope": "14N", "quadrupole_coupling_size_MHz": 0.196, "highest_NQR_line_MHz": 0.154}}}, "ground_state": {"method": "r²SCAN", "program": "dft", "energy_above_hull_meV_per_atom": 0, "magnetic_order": "antiferromagnetic"}, "notes_on_the_results": {"notes": ["In 10²¹ V/m², Vzz comes out as −0.7 (asymmetry 0.41) at Ce, +8.68 (asymmetry 1.00) at Cm1, +2.77 (asymmetry 0.08) at Cm2 and −5.68 (asymmetry 0.28) at Cm3. That isn't given as a value, since the f shell may be partly filled, and this calculation can't be relied on for which of its orbitals are filled.", "By Löwdin's projections, N1's p orbital along the axis of Vzz holds 1.37 electrons, and the two across it 1.37 each on average; N2's p orbital along the axis of Vzz holds 1.37 electrons, and the two across it 1.37 each on average. These counts move charge from anions to cations, so they compare only between sites with like neighbours, and to about 0.03 electron. In our tests an imbalance of under 0.2 electron followed the gradient poorly.", "The gradients are those of the magnetic state, whose order, uneven filling of the orbitals or slight distortion can give a site a gradient or an asymmetry that the structure's symmetry forbids. Where it makes a site's atoms differ, the largest is given. Vzz runs from −0.39 to −0.28 at N1 and from −0.40 to −0.28 at N2. An NQR line leaves out the hyperfine field of that order, which would split it.", "Where the asymmetry is near 1, Vzz's sign and axis say little."]}, "run_times": {"this_property": ["r²SCAN single point with electric field gradients, 2 runs (24 atoms, spin-polarised): 9.6 min (256 k-points) and 20 min (512 k-points) on 16 vCPUs (Intel Xeon).", "r²SCAN single point (24 atoms, 256 k-points, spin-polarised): 11 min on 16 vCPUs (Intel Xeon).", "Together these used 11 vCPU-hours."]}}